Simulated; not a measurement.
{"property": "XPS core-level shifts at a defect", "host": "bixbyite In₂O₃", "formula": "In2O3", "space_group": "Ia-3", "defect": "Br on a site of O", "symbol": "Br_O(+1)", "charge": 1, "series": ["Core-level shifts of the host's atoms around a guest on a site of O in bixbyite In₂O₃"], "method": "Every value is calculated by DFT, and not measured, in the plane-wave PAW program VASP 6.6.1. The cell has 160 sites, on a lattice from r²SCAN in our DFT code, with one mean-value k-point, a cutoff of 410 eV and the PAW files Br_GW, In_d and O. The start is the lowest state of this charge in an earlier search of many sites, shapes and spins, in r²SCAN and HSE06. Its relaxation is in the meta-GGA r²SCAN, as a closed shell. That state's bonds, charges and core levels are used to choose at most three atoms, within 5.5 Å of the defect. On that structure, r²SCAN, the screened hybrid HSE06 and the GGA PBEsol give each one's binding energy as the difference of two total energies (ΔSCF), without and with a whole core hole. Its electron leaves the cell, the valence electrons relax, and the atoms and the other core electrons are held. The hole has no spin, and there is no spin–orbit coupling. Such an energy holds a constant of the PAW file, so only its shift is given, from a reference in the same supercell. Our own code aligns each cell with the perfect one by its far atoms' core levels, and takes out the potential of a charged defect's images, as Kumagai and Oba's point charges (Phys. Rev. B 89, 195205) in the crystal's calculated static permittivity. Bader charges are from critic2, with the smooth valence density summed in the whole density's basins, so they can differ from all-electron ones. The warm-ups start from neutral atoms' density, which in a charged cell draws a harmless warning from VASP's mixer (BRMIX).", "definitions": "A positive shift is to a higher binding energy. It's that between two peaks of one sample, with one Fermi level, in the limit of few defects. A defect that moves the Fermi level also moves all the peaks together, which isn't counted. A charged defect's own potential is counted, with no screening by free carriers or by a nearby defect of the other sign. The initial-state part is from the Kohn–Sham core level in the ground state, and the screening part is the rest, which is negative where the electrons screen the hole better than at the reference. The final state is the one that an SCF with a closed shell reached, and there are no satellites, widths or intensities. Few atoms lie beside a dilute defect, so a shift doesn't show that its peak could be seen. A small v is a vacancy.", "lab_check": "This method missed its lab check, whose mark was a mean miss of 25%. On 36 shifts of a host's atom with one or two known bonds changed, r²SCAN's mean miss was 0.63 eV, or 56% of the measured shifts' mean size (59% in HSE06 and 52% in PBEsol). Of the 34 that were measured at 0.3 eV or more, it gave 33 the right sign and 1 almost no shift, but it gave the smaller shift of Si–H in silicon the wrong sign. All are lines of O, C, Si, Ge or As, so no metal's line was checked, and none was measured at a lone defect in a bulk crystal. They are of the same bond at a surface, at an interface or in a film, where its strain, screening and charge differ. Our shift was too large in 13 of the 14 where our defect was charged (mostly O–H), and too small in 15 of the 22 where it was neutral. On 6 shifts between two forms of a guest, mostly in heavily doped or implanted samples, r²SCAN's mean miss was 2.55 eV (89%), with every sign right. Most of that miss is from two shifts in SiO₂ between forms of opposite charge, which it made about 2.5 times too large.", "known_error": "In our tests in r²SCAN, a cell about twice as large moved 35 shifts at 16 charged defects by a mean 0.02 eV (1.5% of their mean size) and at most 0.08, and 12 shifts at 6 neutral ones by a mean 0.04 eV (6%) and at most 0.15, at a deep defect in silicon. A cutoff of 600 eV with harder PAW files for the light elements moved 20 shifts by a mean 0.01 eV (0.7%). Like atoms' core levels in the perfect cells differ by up to 0.04 eV, and mostly by under 0.01, so a shift of under 0.1 eV means little. Searching 47 defects again, with three times the random moves, found a state that was over 0.1 eV lower at 5 of their 154 stable charges (3%), all in oxides.", "notes": ["Br's own line isn't given, as this defect is the reference for Br's other forms in this crystal."], "lines": [{"line": "In 3d", "atom": "In3", "which": "the In whose bonds the defect changes most, or one of several such, which is on or near a site of its own, 2.6 Å from the nearest part of the defect", "neighbours_in_r²SCAN": "5 O at 2.06 to 2.22 Å and 1 Br at 2.57 Å", "Bader_charge_in_r²SCAN_e": 1.87, "against": "the line of In on the same kind of site in the perfect crystal", "shift_eV": {"r²SCAN": 0.74, "HSE06": 0.75, "PBEsol": 0.7}, "shift_from_the_mean_line_of_all_its_sites_eV": {"r²SCAN": 0.7, "HSE06": 0.7, "PBEsol": 0.67}, "agreement_between_methods": "The three methods agree on the sign. They span 0.05 eV, or 7% of their mean size.", "parts_in_r²SCAN_eV": {"initial_state": 0.85, "screening": -0.11}, "alignment_and_images_included_in_r²SCAN_eV": 0.37, "reference_sites_in_r²SCAN": [{"is_this_atom's": true, "share": 0.25, "neighbours": "6 O at 2.18 Å", "Bader_charge_e": 1.94, "shift_from_the_mean_eV": -0.04}, {"share": 0.75, "neighbours": "6 O at 2.13 to 2.23 Å", "Bader_charge_e": 1.93, "shift_from_the_mean_eV": 0.01}]}, {"line": "O 1s", "atom": "O17", "which": "of the O at and around the defect, the one with the largest initial-state shift, which is on or near a site of its own, 4.4 Å from the nearest part of the defect", "neighbours_in_r²SCAN": "4 In at 2.07 to 2.24 Å", "Bader_charge_in_r²SCAN_e": -1.27, "against": "the line of O in the perfect crystal", "shift_eV": {"r²SCAN": 0.68, "HSE06": 0.7, "PBEsol": 0.66}, "agreement_between_methods": "The three methods agree on the sign. They span 0.04 eV, or 6% of their mean size.", "parts_in_r²SCAN_eV": {"initial_state": 0.61, "screening": 0.07}, "alignment_and_images_included_in_r²SCAN_eV": 0.35, "reference_sites_in_r²SCAN": [{"neighbours": "4 In at 2.13 to 2.23 Å", "Bader_charge_e": -1.29}]}], "structure_in_r²SCAN": {"shape": "One Br lies 0.39 Å from a 4-fold site of O, with 4 In at 2.47 to 2.71 Å and 7 O at 2.72 to 3.14 Å.", "largest_force_eV_per_Å": 0.02, "triplet_above_the_closed_shell_at_this_structure_and_k_point_eV": 2.33, "nearest_and_most_shifted_atoms": {"columns": "atom, x, y and z (Å from the defect's middle), Bader charge (e), and initial-state shift (eV; In 3d and O 1s) from its own site in the perfect crystal, or for one of the defect's own atoms from its reference", "rows": ["Br1 0.000 0.000 0.000 -0.51 –", "In2 -2.057 0.926 -0.994 +1.85 +0.78", "In3 1.450 0.772 1.972 +1.87 +0.85", "In4 1.469 -2.048 -0.581 +1.87 +0.81", "In5 -1.379 -1.502 1.784 +1.88 +0.81", "O6 -0.268 1.807 -2.010 -1.28 +0.18", "O7 2.677 -0.634 0.783 -1.28 +0.44", "O8 -2.906 -0.644 0.369 -1.28 +0.44", "O9 -0.161 -2.930 0.747 -1.28 +0.46", "O10 2.222 -0.694 -2.016 -1.28 +0.38", "O11 0.252 -0.666 3.037 -1.28 +0.54", "O12 2.210 2.180 0.450 -1.29 +0.28", "O13 -2.503 2.141 0.733 -1.28 +0.47", "O14 -0.172 2.097 2.696 -1.29 +0.32", "O15 0.248 -2.924 -2.032 -1.28 +0.42", "O16 -2.536 -0.556 -2.455 -1.28 +0.43", "O17 2.629 -3.464 0.382 -1.27 +0.61", "O18 -3.079 2.328 -2.127 -1.27 +0.48", "O19 2.625 1.841 3.277 -1.27 +0.55"]}, "primitive_cell_Å": ["5.0785 5.0785 5.0785", "5.0785 -5.0785 -5.0785", "-5.0785 5.0785 -5.0785"], "supercell_matrix": [[-1, 1, 0], [-1, -1, -2], [-1, -2, -1]], "nearest_image_Å": 14.4}, "run_times": ["r²SCAN relaxation in VASP, with core levels and a triplet's single point (160 atoms): 1,830 s on 16 vCPUs (AMD EPYC).", "r²SCAN relaxation of the perfect cell in VASP, with core levels and Bader charges (160 atoms): 545 s on 16 vCPUs (AMD EPYC).", "r²SCAN single point in VASP, and its Bader charges in critic2, 2 runs (160 atoms): 547 to 965 s each on 16 vCPUs (AMD EPYC).", "r²SCAN single points without a core hole and with each, in VASP, from a semilocal warm-up, 3 runs (160 atoms): 1,473 to 2,836 s each on 16 vCPUs (AMD EPYC).", "HSE06 single point without a core hole, in VASP, from a semilocal warm-up, 2 runs (160 atoms): 1,614 to 2,971 s each on 16 vCPUs (AMD EPYC, Intel Xeon).", "HSE06 single point with a core hole, in VASP, from a semilocal warm-up, 5 runs (160 atoms): 1,408 to 2,784 s each on 16 vCPUs (AMD EPYC, Intel Xeon).", "PBEsol single points without a core hole and with each, in VASP, from a semilocal warm-up, 3 runs (160 atoms): 446 to 1,282 s each on 16 vCPUs (AMD EPYC).", "PBEsol single point without a core hole, in VASP, from a semilocal warm-up (160 atoms): 215 s on 16 vCPUs (AMD EPYC)."]}